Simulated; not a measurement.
{"formula": "TlCrO4Br", "space_group": "C2/m", "property": "band gap", "method": {"name": "HSE06, without phonons or spin–orbit coupling, but for the values that name the coupling", "program": "dft", "known_error": "We have no test on chromates, and in our tests on 35 oxides of other early transition metals with wide gaps, HSE06 lay 1.0 eV above the measured edge of absorption on average."}, "notes": ["The chromate ion also absorbs light below this gap, by an excitation within the ion, so the gap is no edge of absorption.", "HSE06's band edges were sought on its k-mesh, at points where the ground state's bands lie at or near their edges, and where its own levels pointed to a narrower gap. So a place that symmetry doesn't fix is usually taken from those bands, and is only rough.", "The change that spin–orbit coupling makes to the gap is from HSE06 made self-consistent with it.", "Coordinates of k are in the reciprocal axes of the conventional cell."], "structure": {"cell": {"a": 8.897, "b": 7.104, "c": 9.261, "beta": 115.2}, "sites": [["Tl", "4i", 0.0542, 0, 0.2296], ["Cr", "4i", 0.3093, 0, 0.6521], ["Br", "4i", 0.2256, 0, 0.0462], ["O", "4i", 0.1306, 0, 0.6619], ["O", "4i", 0.2755, 0, 0.4625], ["O", "8j", 0.0807, 0.315, 0.2575]], "relaxed_in": "r²SCAN", "starting_structure": "a calculated one from the Alexandria database"}, "values": {"band_gap_eV": 2.51, "gap_type": "indirect", "valence_top_at": "zone-boundary point k = (1, 0, −0.5)", "conduction_bottom_at": "near k = (0.39, 0, −0.54)", "least_direct_gap_eV": 2.59, "least_direct_gap_at": "near k = (0.43, 0, −0.55)", "band_gap_with_spin_orbit_eV": 2.5, "least_direct_gap_with_spin_orbit_eV": 2.57}, "ground_state": {"method": "r²SCAN", "program": "dft", "energy_above_hull_meV_per_atom": 23, "band_gap_eV": 1.73, "band_gap_with_spin_orbit_eV": 1.73, "magnetic_order": "none"}, "run_times": {"this_property": ["HSE06 single point with band energies, 2 runs (14 atoms): 24 s (16 k-points, bands at 3 k-points) and 47 s (45 k-points, bands at 7 k-points) on 16 vCPUs (Intel Xeon).", "HSE06+SOC single point with band energies (14 atoms, 16 k-points, bands at 3 k-points): 2.6 min on 16 vCPUs (Intel Xeon).", "Together these used 60 vCPU-minutes."]}}